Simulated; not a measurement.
{"formula": "C9H18O5", "space_group": "P2_1", "property": "Bader charges", "method": {"name": "r²SCAN+rVV10, with Bader's analysis of the density", "program": "our DFT code", "known_error": "In our tests on over 100 crystals, our DFT code's and VASP's mean charges of an element differed by 0.01 e in the median, and by about 0.3 e at most, in perchlorates, where our DFT code's match a calculation with all the electrons."}, "notes": ["Sites are numbered by element in the order of the structure's list, and are given only where an element's atoms differ by 0.05 e or more.", "A Bader charge is not an oxidation state: in a salt it's usually smaller, and in an alloy it also counts how the atoms share the space.", "Our own script averages the atoms' charges, and gives any maximum of the density on a bond between two like atoms of a non-metal or metalloid to those atoms.", "The remaining notes are on the crystal's structure and ground state.", "In a crystal of molecules, the gap in r²SCAN+rVV10 was typically 35 to 45% narrower than by G₀W₀ in our tests."], "structure": {"cell": {"a": 4.886, "b": 8.977, "c": 10.442, "beta": 90.82}, "sites": [["C", "2a", 0.0449, 0, 0.3821], ["C", "2a", 0.2076, 0.1159, 0.3101], ["C", "2a", 0.2071, 0.8815, 0.4554], ["C", "2a", 0.2292, 0.9494, 0.1138], ["C", "2a", 0.2327, 0.7071, 0.2535], ["C", "2a", 0.3147, 0.7866, 0.1289], ["C", "2a", 0.3155, 0.5428, 0.2452], ["C", "2a", 0.3683, 0.7672, 0.377], ["C", "2a", 0.3911, 0.0519, 0.2068], ["H", "2a", 0.0092, 0.9588, 0.1299], ["H", "2a", 0.0087, 0.7125, 0.2595], ["H", "2a", 0.0602, 0.8207, 0.5139], ["H", "2a", 0.0928, 0.4448, 0.6862], ["H", "2a", 0.0868, 0.5591, 0.5509], ["H", "2a", 0.1197, 0.2888, 0.2007], ["H", "2a", 0.1052, 0.9829, 0.9369], ["H", "2a", 0.214, 0.7263, 0.05], ["H", "2a", 0.2329, 0.4836, 0.3279], ["H", "2a", 0.34, 0.178, 0.3777], ["H", "2a", 0.3471, 0.9348, 0.5245], ["H", "2a", 0.3738, 0.4547, 0.0752], ["H", "2a", 0.3054, 0.6886, 0.8191], ["H", "2a", 0.3629, 0.2004, 0.949], ["H", "2a", 0.4079, 0.6725, 0.441], ["H", "2a", 0.4279, 0.3082, 0.6463], ["H", "2a", 0.449, 0.4861, 0.7466], ["H", "2a", 0.4609, 0.0338, 0.7504], ["O", "2a", 0.0168, 0.2178, 0.2528], ["O", "2a", 0.2182, 0.4678, 0.1326], ["O", "2a", 0.2783, 0.9945, 0.9847], ["O", "2a", 0.3964, 0.2798, 0.8874], ["O", "2a", 0.5152, 0.171, 0.1405]], "relaxed_in": "r²SCAN+rVV10", "starting_structure": "a measured one from the Crystallography Open Database"}, "values": {"mean_charges_e": {"C": 0.29, "H": 0.18, "O": -1.19}, "charges_of_unlike_sites_e": {"C1": 0.02, "C2": 0.51, "C3": 0.02, "C4": 0.5, "C5": 0.02, "C6": 0.52, "C7": 0.49, "C8": 0.01, "C9": 0.54, "H1": 0.04, "H2": 0.02, "H3": 0.01, "H4": 0.0, "H5": 0.0, "H6": 0.62, "H7": 0.63, "H8": 0.04, "H9": 0.01, "H10": 0.0, "H11": -0.01, "H12": 0.64, "H13": 0.63, "H14": 0.63, "H15": -0.02, "H16": 0.0, "H17": 0.02, "H18": 0.03}, "mean_basin_volumes_Å3": {"C": 7.0, "H": 5.0, "O": 14.7}}, "ground_state": {"method": "r²SCAN+rVV10", "program": "our DFT code", "energy_above_hull_meV_per_atom": 150, "magnetic_order": "none"}, "run_times": {"this_property": ["Our DFT code, r²SCAN+rVV10 single point with Bader charges (64 atoms, 90 k-points): 27 s on 16 vCPUs (AMD EPYC)."]}}